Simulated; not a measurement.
{"formula": "Ca2HfVO6", "space_group": "P2_1/c", "property": "band gap and magnetic moments under pressure", "method": {"name": "r²SCAN+U (U = 1 eV on V), from cells of slightly less and more volume with the shape and atoms relaxed, at 0 K", "program": "dft", "known_error": "In our tests of r²SCAN on nine mostly stiff crystals without moments, the gap's dE/d ln V was on average 1.0 eV from the measured one and its dE/dP 7 meV per GPa, though a soft crystal's error per GPa can be many times that, and those tests say nothing of a magnet's slopes."}, "notes": ["The slopes leave out spin–orbit coupling, which can change them.", "The remaining notes are on the crystal's structure and ground state.", "r²SCAN+U can choose the wrong magnetic order, or give one to a crystal that really has none.", "A U can give moments to a compound with one d electron that really has none, as it does the metal SrVO₃, and VO₂, whose ions really pair."], "caution": "Some of these results are doubtful; see the notes after them.", "values": {"gap_slope_with_pressure_meV_per_GPa": -8.8, "gap_slope_with_log_volume_eV": 1.59, "least_direct_gap_slope_with_log_volume_eV": 0.6, "log_moment_slope_with_log_volume": 0.37, "hydrostatic_bulk_modulus_GPa": 181}, "structure": {"cell": {"a": 5.431, "b": 5.534, "c": 9.508, "beta": 124.76}, "sites": [["Ca", "4e", 0.259, 0.0457, 0.7494], ["Hf", "2a", 0, 0, 0], ["V", "2d", 0.5, 0, 0.5], ["O", "4e", 0.1696, 0.0268, 0.2559], ["O", "4e", 0.2568, 0.6996, 0.0469], ["O", "4e", 0.354, 0.2185, 0.0441]], "relaxed_in": "r²SCAN+U (U = 1 eV on V)", "starting_structure": "a calculated one from the Alexandria database"}, "ground_state": {"method": "r²SCAN+U", "program": "dft", "energy_above_hull_meV_per_atom": 26, "band_gap_eV": 0.9, "band_gap_with_spin_orbit_eV": 0.9, "magnetic_order": "ferromagnetic"}, "notes_on_the_results": {"notes": ["With 2% less and more volume (steps of 0.02 in ln V), and the shape and atoms relaxed, in the same magnetic order, the pressure changes by +3.77 and −3.46 GPa, which is a bulk modulus of 181 GPa. Each 1% of volume changes a by 0.34%, b by 0.30% and c by 0.34%, and the angles too.", "The r²SCAN+U gap changes by −32 meV when squeezed and by +31 meV when stretched, so dE/d ln V is 1.59 eV and dE/dP is −8.8 meV per GPa.", "The least direct gap changes by −11 meV when squeezed and by +13 meV when stretched, so its dE/d ln V is 0.60 eV and its dE/dP is −3.3 meV per GPa.", "The integral of the spin density's size, which is 0.12 μB per atom, changes by −0.73% when squeezed and by +0.76% when stretched, so d ln m/d ln V is 0.37. The net moment doesn't change.", "A slope of under 1 eV in the volume is within the method's error, so even its sign is unsure."]}, "run_times": {"this_property": ["r²SCAN+U relaxation in a fixed cell, 7 runs (20 atoms, 168 k-points, spin-polarised): from 39 s (2 steps) to 91 s (5 steps) on 16 vCPUs (AMD EPYC), summing to 7.7 min.", "r²SCAN+U single point with band energies, 3 runs (20 atoms, 168 k-points, spin-polarised): from 29 s (bands at 48 k-points) to 37 s (bands at 68 k-points) on 16 vCPUs (AMD EPYC), summing to 96 s.", "Together these used 2.5 vCPU-hours."]}}